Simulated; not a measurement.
{"formula": "Al2Mo3O12", "space_group": "Pbcn", "property": "relaxed structure and ground state", "method": {"name": "PBE", "program": "dft", "in_general": "The crystal is relaxed with density functional theory in a plane-wave PAW code, using PBE, a GGA functional, with spin. DFT starts from a learned potential's guess (PET-MAD or PET-OMat) where that lies near the starting structure, and from the starting structure too where the guess goes far. A few collinear magnetic orders are tried wherever a moment survives, and the relaxation keeps the starting symmetry unless such an order lowers it. All this is at 0 K, for perfectly ordered crystals, without zero-point energy, spin–orbit coupling, a Hubbard U or long-range dispersion forces."}, "values": {"volume_Å3_per_atom": 15.87, "density_g_per_cm3": 3.28, "formation_energy_eV_per_atom": -2.312, "band_gap_eV": 3.73, "least_direct_gap_eV": 3.77, "magnetic_order": "none"}, "structure": {"cell": {"a": 12.78, "b": 9.146, "c": 9.235}, "sites": [["Al", "8d", 0.1183, 0.2503, 0.0336], ["Mo", "4c", 0, 0.5269, 0.25], ["Mo", "8d", 0.1447, 0.1064, 0.3844], ["O", "8d", 0.0229, 0.1835, 0.4329], ["O", "8d", 0.0678, 0.3616, 0.8748], ["O", "8d", 0.0915, 0.4143, 0.1583], ["O", "8d", 0.1401, 0.0851, 0.912], ["O", "8d", 0.1659, 0.1419, 0.1977], ["O", "8d", 0.2447, 0.1843, 0.4927]], "relaxed_in": "PBE", "starting_structure": "a measured one from the Crystallography Open Database", "before_relaxation": {"space_group": "P2_1/c", "cell": {"a": 15.425, "b": 9.044, "c": 15.38, "beta": 109}, "sites": [["Al", "4e", 0.05, 0.046, 0.177], ["Al", "4e", 0.179, 0.029, 0.562], ["Al", "4e", 0.313, 0.526, 0.432], ["Al", "4e", 0.42, 0.521, 0.811], ["Mo", "4e", 0.018, 0.745, 0.0154], ["Mo", "4e", 0.1318, 0.122, 0.7738], ["Mo", "4e", 0.2194, 0.626, 0.8663], ["Mo", "4e", 0.2563, 0.111, 0.113], ["Mo", "4e", 0.3805, 0.618, 0.2335], ["Mo", "4e", 0.4888, 0.247, 0.4923], ["O", "4e", 0.0095, 0.608, 0.5897], ["O", "4e", 0.0155, 0.68, 0.4064], ["O", "4e", 0.046, 0.501, 0.2805], ["O", "4e", 0.0737, 0.128, 0.5022], ["O", "4e", 0.0958, 0.19, 0.2648], ["O", "4e", 0.1197, 0.646, 0.0667], ["O", "4e", 0.1236, 0.599, 0.7616], ["O", "4e", 0.1482, 0.069, 0.1282], ["O", "4e", 0.1676, 0.083, 0.6779], ["O", "4e", 0.2013, 0.528, 0.9563], ["O", "4e", 0.2314, 0.105, 0.8707], ["O", "4e", 0.2307, 0.683, 0.3892], ["O", "4e", 0.2506, 0.208, 0.5708], ["O", "4e", 0.2727, 0.515, 0.5369], ["O", "4e", 0.2946, 0.57, 0.1326], ["O", "4e", 0.3225, 0.557, 0.8495], ["O", "4e", 0.3445, 0.098, 0.2175], ["O", "4e", 0.3562, 0.563, 0.3312], ["O", "4e", 0.397, 0.697, 0.7363], ["O", "4e", 0.4036, 0.115, 0.986], ["O", "4e", 0.4073, 0.673, 0.5047], ["O", "4e", 0.4471, 0.139, 0.3917], ["O", "4e", 0.4817, 0.52, 0.2317], ["O", "4e", 0.498, 0.642, 0.9096]]}}, "measured": ["The calculation began from the structure of COD 1530062 (Harrison et al., Journal of Solid State Chemistry, 1988)."], "notes_on_the_results": {"notes": ["Relaxed Al₂Mo₃O₁₂: space group Pbcn, 68 atoms in the primitive cell, 15.87 Å³ per atom, 3.28 g/cm³", "The crystal began in space group P2_1/c with 136 atoms in the primitive cell, and ended within 0.03 Å of this higher symmetry.", "Neighbours: Al has 6 O at 1.89 to 1.93 Å [AlO₆ octahedron]. Mo1 and Mo2 have 4 O at 1.77 Å [MoO₄ tetrahedron]. O1, O2, O3, O4, O5 and O6 have 1 Mo at 1.77 Å and 1 Al at 1.89 to 1.93 Å (Mo–O–Al 145 to 172°). The shortest Al–Mo distance is 3.51 Å.", "DFT ends in this structure from a learned potential's guess, which lay near the starting structure.", "Formation energy: −2.312 eV per atom, from fcc Al (space group Fm-3m), bcc Mo (space group Im-3m) and O₂ molecules.", "Magnetism: no moments survive from a start with parallel spins.", "Band gap (PBE): 3.73 eV, indirect, from Γ to a point near k = (0, 0.42, 0). At their nearest, the two edges' k-points lie 0.29 Å⁻¹ apart. The least direct gap is 3.77 eV, at Γ. Here k is in the reciprocal axes of the conventional cell."]}, "run_times": {"this_calculation": ["The learned potential PET-MAD, first guess at the structure, which DFT may not use (136 atoms): 55 s on 4 vCPUs (AMD EPYC).", "PBE single point, 3 runs: from 12 s (68 atoms, 8 k-points, spin-polarised) to 42 s (136 atoms, 9 k-points, spin-polarised) on 16 vCPUs, summing to 71 s.", "PBE relaxation, 4 runs: from 9 s (68 atoms, 8 k-points, 2 steps) to 88 s (136 atoms, 16 k-points, 2 steps) on 16 vCPUs, summing to 3.5 min.", "PBE single point with band energies, 3 runs (68 atoms, 8 k-points): from 13 s (bands at 8 k-points) to 31 s (bands at 48 k-points) on 16 vCPUs, summing to 65 s.", "Together these used 97 vCPU-minutes."]}}